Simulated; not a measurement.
{"formula": "La3AgSiSe7", "space_group": "P6_3", "property": "point defect", "of": {"defect": "Mn on La's site"}, "method": {"name": "HSE06 supercell at one k-point, with the atoms held where r²SCAN left them after a search in PBEsol, and corrected for its size", "program": "VASP 6.6.1, with our DFT code for the band gap and the permittivities, and pydefect 0.10.1 for the correction", "known_error": "Twelve levels of V to Ni in five semiconductors, none an oxide or halide, lay 0.2 eV too near the valence band on average and up to 0.75."}, "notes": ["Charges from +5 to −2 were calculated, in a supercell of 48 atoms whose images lie 10.9 Å apart. There, at one mean-value k-point, away from Γ, VASP relaxed 52 defect structures with PBEsol, and then, with r²SCAN, the best at each charge that the defect held. A relaxation stops, often at its first step in the second functional, once it is predicted to gain under 4 meV more in the first or 8 meV in the second, and that gain is counted. One that runs out of steps may have up to 50 meV left. The size correction (after Kumagai and Oba) uses a static permittivity of 15.5 to 16.1 by axis.", "Only the nearest neighbours are listed, so longer bonds may be left out.", "The remaining notes are on the crystal's structure and ground state.", "r²SCAN puts Cu's and Ag's filled d levels too high, so such a compound's gap is typically 0.6 to 1.1 eV too narrow, and can close."], "caution": "The crystal's structure or ground state is in some doubt; see the notes after the results.", "values": {"host_band_gap_eV": 2.36, "stable_charges": [0, -1], "transition_levels": [{"charges": "0/-1", "above_valence_band_eV": 0.23, "below_conduction_band_eV": 2.13}]}, "structure": {"cell": {"a": 10.9, "c": 6.103}, "sites": [["Ag", "2a", 0, 0, 0], ["La", "6c", 0.1247, 0.3578, 0.4606], ["Si", "2b", "1/3", "2/3", 0.8696], ["Se", "2b", "1/3", "2/3", 0.2381], ["Se", "6c", 0.0916, 0.266, 0.9745], ["Se", "6c", 0.1125, 0.5884, 0.7249]], "relaxed_in": "r²SCAN", "starting_structure": "a measured one from the Crystallography Open Database"}, "ground_state": {"method": "r²SCAN", "program": "our DFT code", "energy_above_hull_meV_per_atom": 0, "magnetic_order": "none"}, "notes_on_the_results": {"notes": ["VASP then ran HSE06 on eight of the defect's structures and on the perfect cell, with the atoms held. Those are the states that were stable in r²SCAN or might become so, with any other spin that lay lowest in PBEsol but that neither of the two could hold, and the hybrid hasn't tested any other charge. The valence-band top is the perfect cell's highest level, moved by r²SCAN's step from its k-point to the true top, and the gap of 2.4 eV is HSE06's by our DFT code.", "As the Fermi level rises through the gap, the defect's charge goes from 0 to −1. (0/−1) lies 0.23 eV above the valence-band top and 2.13 eV below the conduction-band bottom. No positive state was found to be stable in the gap (though the crossing (+2/0) lies only 0.02 eV inside the valence band).", "Counting from the valence-band top, the study from r²SCAN's energies, in the same gap, has (+2/0) at 0.04 eV; (0/−1) at 0.48 eV.", "At a charge of 0, with four unpaired electrons and 88% of the atoms' spin on one Mn, it has 5 Se at 2.62 to 2.72 Å, where La had 8 Se at 3.05 to 3.27 Å and 1 Ag at 3.44 Å (of which 1 Ag is now 3.91 Å away and 3 Se are now 3.79 to 4.14 Å away), and lies 0.9 Å off the site. At a charge of −1, with five unpaired electrons and 97% of the atoms' spin on one Mn, it has 5 Se at 2.63 to 2.90 Å, where La had 8 Se at 3.05 to 3.27 Å and 1 Ag at 3.44 Å (of which 1 Ag is now 3.97 Å away and 4 Se are now 3.97 to 4.63 Å away), and lies 1.7 Å off the site.", "At a charge of +5 at least one starting structure didn't settle, or rearranged the whole cell, and is left out. Where Mn has a partly filled d or f shell, its levels are less sure, since its structures and spins come from semilocal functionals, and a hybrid too can misplace such a shell. Much of the conduction-band bottom lies on La, whose 4f levels r²SCAN misplaces, so the defect's levels are less sure than usual.", "The remaining notes are on the crystal's structure and ground state.", "Its volume ends 8% larger than in the measured structure from which it began, which is beyond the usual error."]}, "run_times": {"this_property": ["Our DFT code, r²SCAN single point (24 atoms, 36 k-points): 45 s on 4 vCPUs (Intel Xeon).", "Our DFT code, HSE06 single point with band energies (24 atoms, 36 k-points, bands at 2 k-points): 6.8 min on 32 vCPUs (Intel Xeon).", "Our DFT code, r²SCAN single point with band energies (24 atoms, 45 k-points, bands at 4 k-points): 52 s on 4 vCPUs (Intel Xeon).", "Our DFT code, r²SCAN DFPT Γ-point phonons, permittivity and Born charges with their ground state (24 atoms, 45 k-points, further k-points of its own for the field's response): 3.1 min on 16 vCPUs (AMD EPYC).", "pydefect, finite-size charge corrections, 60 runs: 1 to 3 s each on 4 vCPUs, summing to 1.9 min.", "Its runs, timed or not, include those on the perfect crystal, and the semilocal search for the defect's structures."]}}